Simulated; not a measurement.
{"formula": "Cu2SbAs", "space_group": "Amm2", "property": "orbital make-up of the electronic states", "method": {"name": "r²SCAN, with Löwdin's projections of the states", "program": "our DFT code", "known_error": "In our tests on 61 crystals, our DFT code and VASP agreed within 0.05 eV on a centre and 1 point on a share nine times in ten, but another choice of orbitals often changes a share by 10 to 60% of itself, and typically moves a centre by 0.1 eV, or by 0.3 for an early metal's d and 0.7 for a metal's p."}, "notes": ["Our DFT code projects the states on free atoms' orbitals, made orthogonal by Löwdin's method, and our own script averages over energy, so counts and shares are approximate.", "A shell's centre is the mean energy of the middle 80% of its filled states, over all its element's atoms, and its marks are the means around their 10% and 90% points. Its count includes its share of the bonds, so a formally empty shell has one too.", "Energies are from the Fermi level, and states are counted down to −12 eV, or −17 for Sb 5s, Sb 5p, As 4s and As 4p. A shell may have gaps between its marks, so its centre is a mean and needn't be a level. Weight in a distant band can pull a mark far out, and the centre too.", "Densities of states are of both spins, and are converged to about 5%, except beside narrow peaks and in dips. Those at the Fermi level are averaged over about 0.1 eV, so beside a steep edge they take in its tail.", "The rest of the states lies in shells that aren't named, such as most elements' outer s, or in no orbital, as between the atoms. Most metals' empty p shells aren't projected on, so their neighbours' counts and shares take in part of that weight.", "These states are calculated without spin–orbit coupling, which would split Sb 5p."], "values": {"filled_shells": {"Cu 3d": {"electrons_per_atom": 9.7, "centre_eV": -3.37, "lower_mark_eV": -4.5, "upper_mark_eV": -2.2}, "Sb 5s": {"electrons_per_atom": 1.8, "centre_eV": -9.38, "lower_mark_eV": -11.8, "upper_mark_eV": -2.9}, "Sb 5p": {"electrons_per_atom": 3.5, "centre_eV": -3.52, "lower_mark_eV": -7.0, "upper_mark_eV": -0.7}, "As 4s": {"electrons_per_atom": 1.8, "centre_eV": -10.96, "lower_mark_eV": -12.7, "upper_mark_eV": -3.9}, "As 4p": {"electrons_per_atom": 3.7, "centre_eV": -3.58, "lower_mark_eV": -6.8, "upper_mark_eV": -0.9}}, "states_at_the_fermi_level_per_eV_per_atom": 0.35, "mean_states_per_eV_per_atom_in_ranges_from_the_fermi_level": {"−1.5 to 0 eV": 0.44, "−0.3 to 0 eV": 0.29, "0 to 0.3 eV": 0.41, "0 to 1.5 eV": 0.29}, "shares_at_the_fermi_level_percent": {"Sb 5p": 35, "As 4p": 30, "Cu 3d": 20, "Sb 5s": 4, "As 4s": 3, "the rest": 8}, "states_at_the_fermi_level_per_eV_per_atom_of_its_element": {"Cu 3d": 0.14, "Sb 5s": 0.05, "Sb 5p": 0.5, "As 4s": 0.043, "As 4p": 0.43}}, "structure": {"cell": {"a": 4.394, "b": 4.498, "c": 7.779}, "sites": [["Cu", "2a", 0, 0, 0], ["Cu", "2b", 0.5, 0, 0.1545], ["Sb", "2a", 0, 0, 0.3365], ["As", "2b", 0.5, 0, 0.8362]], "relaxed_in": "r²SCAN", "starting_structure": "a calculated one from the Alexandria database"}, "ground_state": {"method": "r²SCAN", "program": "our DFT code", "energy_above_hull_meV_per_atom": 95, "magnetic_order": "none"}, "notes_on_the_results": {"notes": ["Within 1.5 eV of the Fermi level the density of states, per eV and atom and averaged over about 0.1 eV, is highest (0.66) at the lower end of that range. Within 1.5 eV of the Fermi level it is lowest (0.23) at the upper end of that range."]}, "run_times": {"this_property": ["Our DFT code, r²SCAN single point with density of states (4 atoms, 648 k-points, 4,335-point k-mesh for the density of states): 70 s on 4 vCPUs (AMD EPYC)."]}}